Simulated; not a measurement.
{"formula": "CaNi9Si2", "space_group": "I4_1/amd", "property": "Bader charges", "method": {"name": "r²SCAN, with Bader's analysis of the density", "program": "our DFT code", "known_error": "In our tests on over 100 crystals, our DFT code's and VASP's mean charges of an element differed by 0.01 e in the median, and by about 0.3 e at most, in perchlorates, where our DFT code's match a calculation with all the electrons."}, "notes": ["Sites are numbered by element in the order of the structure's list, and are given only where an element's atoms differ by 0.05 e or more.", "A Bader charge is not an oxidation state: in a salt it's usually smaller, and in an alloy it also counts how the atoms share the space.", "Our own script averages the atoms' charges, and gives any maximum of the density on a bond between two like atoms of a non-metal or metalloid to those atoms.", "Electrons between the atoms, as in an electride, count as an atom's unless the density has a maximum there."], "structure": {"origin_choice": 2, "cell": {"a": 9.682, "c": 6.128}, "sites": [["Ca", "4a", 0, 0.75, 0.125], ["Ni", "4b", 0, 0.25, 0.375], ["Ni", "32i", 0.1245, 0.0469, 0.1866], ["Si", "8d", 0, 0, 0.5]], "relaxed_in": "r²SCAN", "starting_structure": "a calculated one from the Open Quantum Materials Database"}, "values": {"mean_charges_e": {"Ca": 1.4, "Ni": -0.26, "Si": 0.46}, "charges_of_unlike_sites_e": {"Ni1": -0.1, "Ni2": -0.28}, "mean_basin_volumes_Å3": {"Ca": 12.1, "Ni": 12.2, "Si": 11.0}}, "ground_state": {"method": "r²SCAN", "program": "our DFT code", "energy_above_hull_meV_per_atom": 0, "magnetic_order": "none"}, "run_times": {"this_property": ["Our DFT code, r²SCAN single point with Bader charges (24 atoms, 320 k-points): 51 s on 16 vCPUs (Intel Xeon)."]}}